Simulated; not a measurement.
{"formula": "Cu2HgSnTe2Se2", "space_group": "C2", "property": "point defect", "of": {"defect": "Ni on Sn's site"}, "method": {"name": "HSE06 supercell at one k-point, with the atoms held where r²SCAN+rVV10 left them after a search in PBEsol, and corrected for its size", "program": "VASP 6.6.1, with our DFT code for the band gap and the permittivities, and pydefect 0.10.1 for the correction", "known_error": "Twelve levels of V to Ni in five semiconductors, none an oxide or halide, lay 0.2 eV too near the valence band on average and up to 0.75; those tests had no host whose gap r²SCAN closes."}, "notes": ["Where Ni has a partly filled d or f shell, its levels are less sure, since its structures and spins come from semilocal functionals, and a hybrid too can misplace such a shell.", "Only the nearest neighbours are listed, so longer bonds may be left out.", "The remaining notes are on the crystal's structure and ground state.", "r²SCAN+rVV10 puts Cu's and Ag's filled d levels too high, so such a compound's gap is typically 0.6 to 1.1 eV too narrow, and can close."], "caution": "Some of these results are doubtful; see the notes after them.", "structure": {"cell": {"a": 13.254, "b": 6.028, "c": 6.018, "beta": 116.4}, "sites": [["Cu", "4c", 0.2499, 0, 0.2766], ["Hg", "2a", 0, 0.4976, 0], ["Sn", "2b", 0, 0.0284, 0.5], ["Te", "4c", 0.1451, 0.7609, 0.8873], ["Se", "4c", 0.14, 0.2514, 0.3918]], "relaxed_in": "r²SCAN+rVV10", "starting_structure": "a calculated one from the Open Quantum Materials Database"}, "values": {"host_band_gap_eV": 0.37, "stable_charges": [0, -1], "further_charges_may_be_stable": true, "transition_levels": [{"charges": "0/-1", "above_valence_band_eV": null, "below_conduction_band_eV": null}]}, "ground_state": {"method": "r²SCAN+rVV10", "program": "our DFT code", "energy_above_hull_meV_per_atom": 23, "magnetic_order": "none"}, "notes_on_the_results": {"notes": ["Charges from +2 to −4 were calculated, in a supercell of 48 atoms whose images lie 11.2 Å apart. There, at one mean-value k-point, away from Γ, VASP relaxed 34 defect structures with PBEsol, and then, with r²SCAN+rVV10, the best at each charge that the defect held. A relaxation stops, often at its first step in the second functional, once it is predicted to gain under 4 meV more in the first or 8 meV in the second, and that gain is counted. One that runs out of steps may have up to 50 meV left. The size correction (after Kumagai and Oba) uses a static permittivity of 17 to 20 by axis, from our DFT code's perturbation theory with r²SCAN. That functional gives this crystal next to no gap, so the permittivity is a rough one, from a coarse k-mesh that avoids the points of high symmetry.", "VASP then ran HSE06 on three of the defect's structures and on the perfect cell, with the atoms held. Those are the states that were stable in r²SCAN or might become so, with any other spin that lay lowest in PBEsol but that neither of the two could hold, and the hybrid hasn't tested any other charge. The valence-band top is the perfect cell's highest level, moved by r²SCAN's step from its k-point to the true top, and the gap of 0.4 eV is HSE06's by our DFT code. Spin–orbit coupling is left out, and may narrow that gap by up to a few tenths of an eV.", "As the Fermi level rises through the gap, the defect's charge goes from 0 to −1. (0/−1) isn't settled: at a charge of 0, a further hole may well be held like the one before it, but this method can't show by how much. It isn't known whether the defect can turn positive.", "Counting from the valence-band top, the study from r²SCAN+rVV10's energies, in the same gap, has no level in the gap.", "At a charge of −1, with three unpaired electrons and 55% of the atoms' spin on one Ni, it has 2 Se at 2.36 Å and 2 Te at 2.56 Å, where Sn had 2 Se at 2.60 Å and 2 Te at 2.78 Å.", "At a charge of −2, HSE06 leaves a force of 0.8 eV/Å, net of any in the perfect cell, on an atom of a localised state that misses being stable by 0.06 eV, so that state might gain up to some tenths of an eV by relaxing. At a charge of −1 a carrier has a wide orbital, which in so small a cell gains up to 0.10 eV too much by exchange with itself, so it may be bound that much less.", "These further numbers aren't settled. By HSE06's own states, at 0, −1 and −2, (0/−1) lies 0.47 eV inside the valence band. The energy of so spread a hole depends on the cell. At its one k-point, the perfect crystal's highest filled level lies 0.16 eV below the valence-band top, and the hole gains up to 0.10 eV by exchange with itself.", "In r²SCAN+rVV10 the crystal's bands meet or nearly do, so its step to the valence-band top is rough."]}, "run_times": {"this_property": ["Our DFT code, r²SCAN single point, 2 runs (8 atoms): 18 s (50 k-points) and 82 s (432 k-points) on 4 vCPUs (Intel Xeon Platinum 8488C).", "Our DFT code, r²SCAN single point with band energies, 3 runs (8 atoms): from 15 s (5×5×5 k-mesh, bands at 4 k-points) to 2.2 min (200 k-points, bands at 296 k-points) on 4 vCPUs (Intel Xeon), summing to 2.8 min.", "Our DFT code, r²SCAN single point with band energies (8 atoms, 200 k-points, bands at 10 k-points): 6 s on 16 vCPUs (AMD EPYC).", "Our DFT code, HSE06 single point with band energies, 3 runs (8 atoms, 75 k-points): from 2.5 min (bands at 2 k-points) to 3.4 min (bands at 5 k-points) on 16 vCPUs (AMD EPYC), summing to 8.8 min.", "Our DFT code, HSE06 single point (8 atoms, 75 k-points): 73 s on 16 vCPUs (AMD EPYC).", "Our DFT code, r²SCAN DFPT permittivity and Born charges with their ground state (8 atoms, 42 k-points): 3.0 min on 16 vCPUs (AMD EPYC).", "Our DFT code, r²SCAN DFPT Γ-point phonons with their ground state (8 atoms, 42 k-points): 78 min on 4 vCPUs (Intel Xeon 6975P-C).", "pydefect, finite-size charge corrections, 37 runs: 2 to 3 s each on 4 vCPUs (AMD EPYC), summing to 92 s.", "Its runs, timed or not, include those on the perfect crystal, and the semilocal search for the defect's structures."]}}